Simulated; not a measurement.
{"formula": "Y", "space_group": "P6_3/mmc", "property": "the elastic constants, and the bulk, shear and Young's moduli", "method": {"name": "small strains, starting from the crystal as relaxed in vdW-DF2", "program": "VASP 6.6.1", "run_in": "vdW-DF2", "as_run": ["These runs relaxed the crystal again, and strained it, with the PAW file Y_sv.", "VASP strained the relaxed crystal, in vdW-DF2."], "in_general": "The cell is strained slightly along each independent direction, its atoms are relaxed, and the elastic constants are read from the stresses, in the ground state's own method and magnetic order. The moduli are Hill's means for a dense polycrystal at 0 K. They say how a perfect crystal gives at first, and nothing of when it yields or breaks. Our DFT code, VASP or ABINIT gives the forces and stresses, and our own scripts fit the constants to them. Outside our DFT code they also relax the atoms, and they correct VASP's stress for its cutoff."}, "notes": ["VASP strained the relaxed crystal, in vdW-DF2."], "structure": {"cell": {"a": 3.683, "c": 5.728}, "sites": [["Y", "2c", "1/3", "2/3", 0.25]], "relaxed_in": "vdW-DF2", "starting_structure": "a measured one from the Crystallography Open Database"}, "values": {"bulk_modulus_in_GPa": 41, "shear_modulus_in_GPa": 25, "Young's_modulus_in_GPa": 62}, "notes_on_the_results": {"notes": ["Elastic constants in GPa (atoms relaxed under strains of about 2%, x along a and y in the plane of a and b): C₁₁ = 74.3, C₁₂ = 25.7, C₁₃ = 23.3, C₃₃ = 79.3, C₄₄ = 23.5.", "A polycrystal, by Hill's mean: bulk modulus 41.3 GPa, shear modulus 24.6 GPa, Young's modulus 61.5 GPa, Poisson's ratio 0.25.", "These runs relaxed the crystal again, and strained it, with the PAW file Y_sv. The structure given here is from a relaxation with Y_sv_GW, and its volume is 0.5% smaller than theirs."]}, "run_times": {"this_calculation": ["VASP, vdW-DF2 single point for the elastic constants, 6 runs (light settings): from 16 s (2 atoms, 700 k-points) to 1.8 min (4 atoms, 350 k-points, spin-polarised) on 16 vCPUs, summing to 5.1 min.", "VASP, vdW-DF2 relaxation for the elastic constants, 3 runs (2 atoms): from 2.1 min (2,250 k-points, 3 steps) to 2.7 min (847 k-points, spin-polarised, 5 steps) on 16 vCPUs (AMD EPYC), summing to 7.5 min.", "The learned potential PET-OMat, finite-difference Hessian to precondition DFT's relaxation for the elastic constants, 5 runs (2 atoms): 2 to 15 s each on 4 vCPUs (AMD EPYC), summing to 44 s.", "VASP, vdW-DF2 relaxation in a fixed cell for the elastic constants, 4 runs (2 atoms, 6,776 k-points): from 86 s (1 step) to 7.5 min (3 steps) on 16 vCPUs, summing to 18 min.", "Together these used 8.2 vCPU-hours."]}}